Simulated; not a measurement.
{"formula": "FeGe(OH)6", "space_group": "P-1", "property": "the elastic constants, and the bulk, shear and Young's moduli", "method": {"name": "small strains, starting from the crystal as relaxed in BLYP", "program": "our DFT code", "run_in": "BLYP", "as_run": ["Our DFT code strained the relaxed crystal, in BLYP."], "by_quantity": ["elastic constant C₁₁, elastic constant C₁₂, elastic constant C₁₃, elastic constant C₃₃, elastic constant C₄₄, elastic constant C₆₆: BLYP; in the model cell's axes, which needn't be the real crystal's"], "in_general": "The cell is strained slightly along each independent direction, its atoms are relaxed, and the elastic constants are read from the stresses, in the ground state's own method and magnetic order. The moduli are Hill's means for a dense polycrystal at 0 K. They say how a perfect crystal gives at first, and nothing of when it yields or breaks. Our DFT code, VASP or ABINIT gives the forces and stresses, and our own scripts fit the constants to them. Outside our DFT code they also relax the atoms, and they correct VASP's stress for its cutoff.", "caveats": ["The real crystal is in P4₂/n, with its H disordered. This is an ordered model of it."]}, "notes": ["Our DFT code strained the relaxed crystal, in BLYP."], "structure": {"cell": {"a": 7.641, "b": 7.711, "c": 7.74, "alpha": 90.19, "beta": 90.25, "gamma": 90.31}, "sites": [["Fe", "1a", 0, 0, 0], ["Fe", "1e", 0.5, 0.5, 0], ["Fe", "1f", 0.5, 0, 0.5], ["Fe", "1g", 0, 0.5, 0.5], ["Ge", "1b", 0, 0, 0.5], ["Ge", "1c", 0, 0.5, 0], ["Ge", "1d", 0.5, 0, 0], ["Ge", "1h", 0.5, 0.5, 0.5], ["O", "2i", 0.0572, 0.4289, 0.7666], ["O", "2i", 0.071, 0.0718, 0.7311], ["O", "2i", 0.0812, 0.7352, 0.9418], ["O", "2i", 0.0839, 0.7651, 0.5491], ["O", "2i", 0.2335, 0.0657, 0.4212], ["O", "2i", 0.2369, 0.4359, 0.0738], ["O", "2i", 0.2634, 0.0784, 0.06], ["O", "2i", 0.2661, 0.4247, 0.4301], ["O", "2i", 0.4162, 0.5505, 0.7334], ["O", "2i", 0.4205, 0.9452, 0.7641], ["O", "2i", 0.4311, 0.7677, 0.0698], ["O", "2i", 0.4396, 0.7351, 0.4325], ["H", "2i", 0.0627, 0.3, 0.7596], ["H", "2i", 0.0926, 0.7382, 0.8153], ["H", "2i", 0.1948, 0.0365, 0.7403], ["H", "2i", 0.2062, 0.7623, 0.5087], ["H", "2i", 0.2379, 0.0583, 0.2935], ["H", "2i", 0.24, 0.4404, 0.2022], ["H", "2i", 0.2605, 0.2074, 0.0567], ["H", "2i", 0.262, 0.2965, 0.4376], ["H", "2i", 0.2942, 0.5087, 0.7353], ["H", "2i", 0.3054, 0.7586, 0.0387], ["H", "2i", 0.4067, 0.8183, 0.7608], ["H", "2i", 0.4372, 0.7379, 0.3049]], "relaxed_in": "BLYP", "starting_structure": "one from the Crystallography Open Database (Ross et al., American Mineralogist, 1988), to which we added H by geometry"}, "values": {"bulk_modulus_in_GPa": 67, "shear_modulus_in_GPa": 42, "Young's_modulus_in_GPa": 104}, "notes_on_the_results": {"notes": ["Elastic constants in GPa (atoms relaxed under strains of about 1%, x along a and y in the plane of a and b): C₁₁ = 129, C₁₂ = 33.0, C₁₃ = 34.3, C₂₂ = 143, C₂₃ = 30.2, C₃₃ = 134, C₄₄ = 35.2, C₅₅ = 39.6, C₆₆ = 35.9, C₁₄ = 0.0, C₁₅ = −2.2, C₁₆ = −2.3, C₂₄ = 1.1, C₂₅ = 1.3, C₂₆ = 0.9, C₃₄ = 0.6, C₃₅ = 0.1, C₃₆ = 3.3, C₄₅ = 0.6, C₄₆ = 0.1, C₅₆ = −0.3.", "A polycrystal, by Hill's mean: bulk modulus 66.8 GPa, shear modulus 42.0 GPa, Young's modulus 104 GPa, Poisson's ratio 0.24."]}, "run_times": {"this_calculation": ["Our DFT code, BLYP relaxation in a fixed cell for the elastic constants, 13 runs (56 atoms, 6×6×6 k-mesh, spin-polarised): from 8.3 min (1 step) to 33 min (6 steps) on 16 vCPUs, summing to 4.9 h."]}}